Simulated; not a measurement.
{"formula": "Ag2InSbS4", "space_group": "Pmn2_1", "property": "surface energy and band edges", "of": {"face": "(1 1 0)", "termination": "Sb, with S at 0.08 Å beneath it as cut"}, "method": {"name": "r²SCAN+rVV10 on a slab", "program": "dft"}, "notes": ["The cut parts a slightly buckled plane of atoms, and a face that ends in the whole plane can have very different values.", "The cut breaks 5.6 Ag–S (2.60 to 2.61 Å) and 2.8 Sb–S (2.64 Å) bonds per nm², for the two new faces together.", "The slab is bare and stoichiometric. A learned potential (PET-OMat) chose its cut and starting positions, from which r²SCAN+rVV10 relaxed it, with its middle held.", "The values leave out spin–orbit coupling.", "The remaining notes are on the crystal's structure and ground state.", "r²SCAN+rVV10 puts Cu's and Ag's filled d levels too high, so such a compound's gap is typically 0.6 to 1.1 eV too narrow, and can close."], "caution": "Some of these results are doubtful; see the notes after them.", "structure": {"cell": {"a": 9.41, "b": 6.481, "c": 6.256}, "sites": [["Ag", "4b", 0.2433, 0.1893, 0], ["In", "2a", 0, 0.3536, 0.4957], ["Sb", "2a", 0, 0.7341, 0.0232], ["S", "2a", 0, 0.3559, 0.0919], ["S", "2a", 0, 0.7183, 0.625], ["S", "4b", 0.2269, 0.1987, 0.5927]], "relaxed_in": "r²SCAN+rVV10", "starting_structure": "a calculated one from the Alexandria database", "slab": {"atoms": 48, "thickness_A": 16.0, "surface_cell": {"a": 6.26, "b": 11.43, "gamma": 90.0}}}, "values": {"surface_energy_J_per_m2": null, "ionisation_energy_eV": null, "electron_affinity_eV": null}, "ground_state": {"method": "r²SCAN+rVV10", "program": "dft", "energy_above_hull_meV_per_atom": 71, "magnetic_order": "none"}, "notes_on_the_results": {"notes": ["More than 3.5 Å below the face, neighbouring atoms move 0.7 Å against each other as the slab relaxes, so it may no longer be a piece of this crystal. So its figures are unreliable, and none is given as a value."], "on_the_method": {"known_error": "None applies, since it gives no value."}}, "run_times": {"this_property": ["The learned potential PET-OMat, first guess at the structure, which DFT may not use (16 atoms): 9 s on 4 vCPUs (AMD EPYC).", "The learned potential PET-OMat, screening and relaxations of candidate slabs, 3 runs (at most 128 atoms): from 86 s (1 face) to 6.7 min (12 faces) on 16 vCPUs (AMD EPYC), summing to 9.7 min.", "r²SCAN+rVV10 relaxation in a fixed cell, 8 runs (cell with vacuum): from 16 s (32 atoms, 6 k-points, 7 steps) to 68 s (96 atoms, 6 k-points, 5 steps) on 16 vCPUs, summing to 6.0 min.", "r²SCAN+rVV10 single point, 15 runs: from 7 s (32 atoms, 24 k-points) to 3.3 min (96 atoms, 45 k-points, cell with vacuum) on 16 vCPUs, summing to 15 min.", "r²SCAN+rVV10 single point, 3 runs: from 22 s (16 atoms, 48 k-points) to 39 s (32 atoms, 4 k-points, cell with vacuum) on 4 vCPUs (Intel Xeon), summing to 84 s.", "r²SCAN+rVV10 single point with band energies, 4 runs (bands at 14 k-points, cell with vacuum): from 32 s (48 atoms, 12 k-points) to 6.5 min (96 atoms, 8 k-points) on 16 vCPUs, summing to 11 min.", "r²SCAN+rVV10 single point with band energies, 2 runs (16 atoms, bands at 1 k-point): 25 s (24 k-points) and 38 s (54 k-points) on 4 vCPUs (Intel Xeon).", "HSE06 single point with band energies (16 atoms, 54 k-points, bands at 9 k-points): 90 s on 16 vCPUs (Intel Xeon).", "HSE06 single point, 2 runs (cell with vacuum): 33 s (32 atoms, 4 k-points) and 65 s (64 atoms, 2 k-points) on 16 vCPUs (AMD EPYC).", "Together these used 12 vCPU-hours.", "These runs were for 5 cuts of its faces together."]}}